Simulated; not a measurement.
{"formula": "CuZnF4", "space_group": "Cmmm", "property": "refractive index and optical absorption", "method": {"name": "r²SCAN by independent particles, moved to HSE06's gap, without excitons, local fields, phonons or spin–orbit coupling", "program": "dft", "known_error": "We have no test on magnets, and in our tests on 54 other crystals with direct gaps over 1.2 eV, it missed the refractive index measured below the gap by 3% on average."}, "notes": ["The onsets share the error of HSE06's gap. In our tests on 44 magnetic insulators of 3d metals, HSE06 missed the measured gap, mostly an edge of absorption, by 0.7 eV on average, and was usually too wide.", "The remaining notes are on the crystal's structure and ground state.", "r²SCAN can choose the wrong magnetic order, or give one to a crystal that really has none."], "caution": "Some of these results are doubtful; see the notes after them.", "structure": {"cell": {"a": 6.562, "b": 6.396, "c": 3.232}, "sites": [["Cu", "2a", 0, 0, 0], ["Zn", "2c", 0.5, 0, 0.5], ["F", "4h", 0.2019, 0, 0.5], ["F", "4i", 0, 0.2958, 0]], "relaxed_in": "r²SCAN", "starting_structure": "a calculated one from the Open Quantum Materials Database"}, "values": {"refractive_index_at_long_wavelengths": 1.53, "electronic_permittivity": 2.35, "refractive_index_at_589_nm": 1.55, "refractive_index_at_589_nm_by_polarisation": {"along a": 1.52, "along b": 1.57, "along c": 1.55}, "birefringence_at_long_wavelengths": 0.042, "birefringence_at_589_nm": 0.046, "abbe_number": 55, "onset_of_direct_absorption_at_1_per_μm_eV": 4.1, "onset_above_band_gap_eV": 0.12, "onset_of_direct_absorption_at_10_per_μm_eV": 5.44, "direct_absorption_at_589_nm_per_μm": 0, "efficiency_of_an_ideal_solar_cell_0.5_μm_thick_by_direct_absorption_percent": 0.0}, "ground_state": {"method": "r²SCAN", "program": "dft", "energy_above_hull_meV_per_atom": 24, "magnetic_order": "antiferromagnetic"}, "notes_on_the_results": {"notes": ["Every transition is moved up by 3.28 eV, which makes the least direct gap 3.99 eV, as in HSE06. That is also its band gap, to within 0.02 eV.", "The transition across r²SCAN's least direct gap is forbidden or nearly so: its Kane energy 2|p|²/m is under 0.01 eV. No transition at that point up to 3.0 eV higher has a mean Kane energy of 1 eV.", "Some polarisation reaches 1 per μm at 4.04 eV, and each has done so by 5.00 eV. But they don't all reach it at once until 5.32 eV. By axis, it is first reached at 4.29 eV along a, 4.30 eV along b and 4.04 eV along c.", "Up to 11 eV, the mean ε₂, smoothed by 0.1 eV, has 7 peaks, of which the lowest in energy and the most prominent are 0.15 at 4.7 eV, 0.64 at 5.5 eV, 0.79 at 6.1 eV and 0.61 at 7.2 eV.", "The shift exceeds the gap that it corrects, so the strength of the absorption near the edge is uncertain. Where that absorption is strong, the index is uncertain too, even at long wavelengths. In a magnet one shift for all transitions is crude, and those within an ion's own shell, which colour many such crystals, are missing.", "The order of its spins splits polarisations that the given structure makes alike, so the spread of the onsets is unsure, and the birefringence may owe something to that order.", "The remaining notes are on the crystal's structure and ground state.", "Without a U, the gap in r²SCAN of a compound with moments on an open d shell can be several times too narrow."]}, "run_times": {"this_property": ["HSE06 single point with band energies (12 atoms, 70 k-points, bands at 6 k-points, spin-polarised): 20 s on 16 vCPUs (AMD EPYC).", "r²SCAN single point with independent-particle optics (12 atoms, 256 k-points, 91 bands, k·p interpolation between the k-points, spin-polarised): 33 s on 16 vCPUs (AMD EPYC).", "r²SCAN single point with independent-particle optics (12 atoms, 256 k-points, 1 k-point for the optics, 16 empty bands, spin-polarised): 18 s on 16 vCPUs (AMD EPYC).", "Together these used 19 vCPU-minutes."]}}